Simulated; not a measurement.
{"formula": "CsZr2(AsO4)3", "space_group": "R-3c", "property": "effective masses", "method": {"name": "r²SCAN without spin–orbit coupling or phonons, as the bare bands' conductivity masses, averaged over each edge's carriers at 300 K", "program": "The DFT code and BoltzTraP2 26.3.1"}, "notes": ["A carrier's mass is the harmonic mean over directions.", "The distance to the next band is the least at one k-point, among the states within 0.1 eV of the edge.", "A density-of-states mass gives the effective density of states at 300 K, and can lie under the conductivity mass where a band isn't parabolic.", "Coordinates of k are in the reciprocal axes of the conventional cell.", "The remaining notes are on the crystal's structure and ground state.", "The gap in r²SCAN is typically 20 to 30% too narrow, by our tests."], "caution": "Some of these results are doubtful; see the notes after them.", "structure": {"cell": {"a": 8.919, "c": 25.865}, "sites": [["Cs", "6b", 0, 0, 0], ["Zr", "12c", 0, 0, 0.1513], ["As", "18e", 0.2765, 0, 0.25], ["O", "36f", 0.0314, 0.1998, 0.8966], ["O", "36f", 0.0738, 0.2135, 0.1997]], "relaxed_in": "r²SCAN", "starting_structure": "a calculated one from the Materials Cloud three-dimensional crystals database, as copied in the data set Massive Atomic Diversity"}, "values": {"electron_mass_mₑ": 5.8, "electron_masses_by_direction_mₑ": {"in the ab plane": 7.0, "along c": 4.3}, "electron_density_of_states_mass_mₑ": 13, "effective_density_of_conduction_states_at_300_K_per_cm3": 1.1e+21, "conduction_bottom_at": "near k = (0.19, 0.38, 1.12)", "distance_to_the_next_conduction_band_eV": 0.0, "hole_mass_mₑ": 11, "hole_masses_by_direction_mₑ": {"in the ab plane": 12, "along c": 9.5}, "hole_density_of_states_mass_mₑ": 7.4, "effective_density_of_valence_states_at_300_K_per_cm3": 5e+20, "valence_top_at": "Γ", "distance_to_the_next_valence_band_eV": 0.0}, "ground_state": {"method": "r²SCAN", "program": "dft", "energy_above_hull_meV_per_atom": 0, "magnetic_order": "none"}, "notes_on_the_results": {"notes": ["HSE06 puts the conduction bottom at Γ, so the electrons' masses may differ from these."], "on_the_method": {"known_error": "We have no test on bands as narrow as its electrons' and holes', whose masses depend strongly on the functional, and whose real carriers often hop as small polarons."}}, "run_times": {"this_property": ["r²SCAN single point with band energies, 5 runs (36 atoms, 16 k-points): from 10 s (bands at 16 k-points) to 1.8 min (bands at 320 k-points) on 16 vCPUs (AMD EPYC), summing to 5.1 min.", "r²SCAN single point with band energies (36 atoms, 16 k-points, bands at 1 k-point): 15 s on 4 vCPUs (AMD EPYC).", "BoltzTraP2, band interpolation and Boltzmann transport (36 atoms, 21 bands, 242 irreducible k-points): 5 s on 4 vCPUs (AMD EPYC).", "Together these used 83 vCPU-minutes."]}}